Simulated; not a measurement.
{"formula": "LaScPt", "space_group": "P4/nmm", "property": "optical response and colour of a metal", "method": {"name": "r²SCAN", "program": "dft", "known_error": "In our tests on 21 metals, its reflectance near 633 nm missed the measured one by 4 percentage points in the median, but by 19 to 28 in copper, TiN and AuAl₂, and in an earlier test by 38 in VN."}, "notes": ["The spectrum is that of independent particles, without local fields or spin–orbit coupling. The free electrons' damping isn't calculated, but taken as 0.1 eV. The transitions between bands are smeared by 0.1 eV, and their lifetimes, which would smooth peaks and dips, are left out.", "A reflectance is a flat surface's at normal incidence, and the colour is that of its mirror reflection in daylight. They and ε are means over polarisations. The film is free-standing and has that mean ε, and the sunlight is AM1.5G. The sphere is far smaller than the wavelength, and a value for a range is a mean over photon energy. The dip is the lowest clear local minimum from 390 to 750 nm, and its place is only rough.", "r²SCAN misplaces the f levels of La, so the transitions from or to them are unreliable.", "The lowest plasmon is taken as the first energy at which ε₁ rises through zero with an ε₂ under 2, or under 5 if that zero is sharp. The strongest peak of energy loss can lie far higher. Over 8 eV ε₁ often grazes zero, so the plasmon can be many eV wide, and another zero could have counted. Its energy hasn't been tested against measurement."], "structure": {"origin_choice": 2, "cell": {"a": 4.674, "c": 6.846}, "sites": [["La", "2c", 0.25, 0.25, 0.3778], ["Sc", "2a", 0.75, 0.25, 0], ["Pt", "2c", 0.25, 0.25, 0.7925]], "relaxed_in": "r²SCAN", "starting_structure": "a calculated one from the Alexandria database"}, "values": {"unscreened_plasma_energy_of_free_electrons_eV": 4.16, "least_unscreened_plasma_energy_over_polarisations_eV": 3.49, "polarisation_of_plasmon_and_onset": "along c", "lowest_plasmon_eV": 11.58, "interband_onset_eV": null, "reflectance_percent": {"450 nm": 38, "550 nm": 59, "633 nm": 58, "650 nm": 58}, "permittivity_at_633_nm": {"ε1": -3.1, "ε2": 20}, "dip_in_reflectance": {"wavelength_nm": 420, "reflectance_percent": 35}, "interband_ε2": {"0.5 eV": 48, "0.75 eV": 17, "1 eV": 15, "1.25 eV": 18, "1.5 eV": 19, "2 eV": 19, "3 eV": 8.8, "5 eV": 9.7}, "plasmonic_quality_−ε1/ε2_at_633_nm": 0.15, "colour_CIELAB": {"L*": 80, "a*": -5, "b*": 18, "C*": 19}, "sunlight_absorbed_by_an_opaque_piece_percent": 45, "daylight_through_a_10_nm_film_percent": 29, "width_of_hyperbolic_range_eV": 0.0, "absorption_of_a_small_sphere_in_water_um2_per_um3": {"400 to 700 nm": 21, "700 to 1350 nm": 6.2}, "mean_interband_ε2_from_800_to_2500_nm": 20}, "ground_state": {"method": "r²SCAN", "program": "dft", "energy_above_hull_meV_per_atom": 0, "magnetic_order": "none"}, "notes_on_the_results": {"notes": ["The free electrons' plasma energy is 4.16 eV (3.5 across c and 5.3 along c). The plasmon is given for light polarised along c, where the crystal conducts best. That polarisation's ε₁ first rises through zero at 2.59 eV, but with an ε₂ of 7.9 that is too damped to count as a plasmon. The lowest zero that is sharp, or has little loss, is the plasmon at 11.58 eV.", "Up to 8 eV, the mean ε₂ of the transitions between bands has local peaks of 23 at 1.8 eV, 10 at 3.2 eV and 3.7 at 7.5 eV. For light polarised along c, the ε₂ of the transitions between bands is already over 1 at 0.3 eV, the lowest energy that is looked at, so no onset is given. A clear window, in which it stays under 1 just above the plasmon, is looked for only where the plasmon lies under 5 eV.", "At 633 nm, by axis, ε is 0.84 + 22i across c and −11 + 17i along c. Depending on the polarisation, it reflects 54% across c and 66% along c, a contrast of 12 points.", "Between 0.5 and 5 eV, a small sphere of it in water absorbs with its most prominent peak at 2.69 eV, where its cross-section for each volume is 32 μm² per μm³ and ε is −1.7 + 7.5i for the polarisation that absorbs most. By 5 eV that cross-section has risen further, to 54. The sphere's plasmon needs ε₁ near −3.5 and a small ε₂.", "From 0.98 eV to 2.01 eV, ε₁ is negative for one polarisation and positive for another, and that is the widest of several such stretches. But to count as hyperbolic it has to be larger in size than ε₂ in both, and no such range is 0.05 eV wide. Within that stretch it comes nearest at 1.36 eV, where ε is 7.5 + 18i across c and −10 + 20i along c.", "The remaining notes are on the crystal's structure and ground state.", "The crystal's relaxation began in space group C2/m with 6 atoms in the primitive cell, and ended within 0.03 Å of the higher symmetry of space group P4/nmm."]}, "run_times": {"this_property": ["r²SCAN single point with independent-particle optics (6 atoms, 405 k-points, 128 bands, k·p interpolation between the k-points): 2.3 min on 4 vCPUs (AMD EPYC)."]}}